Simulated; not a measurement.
{"formula": "Sr3AsN", "space_group": "Pnma", "property": "spin–orbit splittings at the band edges", "method": {"name": "r²SCAN with spin–orbit coupling", "program": "our DFT code", "known_error": "In our tests on 11 semiconductors with no atom heavier than tellurium, r²SCAN's split-off energies were typically 5% under the measured ones (in Carrier and Wei, arXiv:cond-mat/0403409), while its gaps are usually too narrow, and its spin splittings have had only one test against measurement (Sakano et al., arXiv:1205.3005)."}, "notes": ["The bands, and so the gap, were made self-consistent with spin–orbit coupling, with no atom moved.", "The crystal has an inversion, which with time reversal keeps every level twofold, so no band's spins are split.", "The remaining notes are on the crystal's structure and ground state.", "The gap in r²SCAN+rVV10 is typically 20 to 30% too narrow, by our tests."], "values": {"r²SCAN_gap_without_the_coupling_eV": 1.14, "r²SCAN_gap_with_the_coupling_eV": 1.14, "valence_top_at": "Γ", "conduction_bottom_at": "Γ", "valence_spin_splitting_meV": 0, "valence_spin_splitting_coefficient_α_eV_Å": 0, "conduction_spin_splitting_meV": 0, "conduction_spin_splitting_coefficient_α_eV_Å": 0}, "structure": {"cell": {"a": 7.204, "b": 10.139, "c": 7.126}, "sites": [["Sr", "4c", 0.0159, 0.25, 0.0636], ["Sr", "8d", 0.21, 0.0336, 0.7096], ["As", "4c", 0.4642, 0.25, 0.9929], ["N", "4a", 0, 0, 0]], "relaxed_in": "r²SCAN+rVV10", "starting_structure": "a calculated one from the Open Quantum Materials Database"}, "ground_state": {"method": "r²SCAN+rVV10", "program": "our DFT code", "energy_above_hull_meV_per_atom": 0, "magnetic_order": "none"}, "notes_on_the_results": {"notes": ["Without the coupling, the conduction edge at Γ has three levels within 134 meV. With it, the second pair of levels there lies 116 meV higher than the first, and the third 134 meV higher. The closest fit to one threefold level has a split-off energy of under 1 meV. That doesn't count as a value, since unrelated levels can fit so small an energy by chance.", "Without the coupling, the valence edge isn't a threefold level that lies clear of the other bands, so it gets no split-off energy.", "The remaining notes are on the crystal's structure and ground state.", "An estimate puts this formula's other structure higher. It rests on a stored DFT result in VASP's r²SCAN+rVV10, shifted by a fit to the scale of our DFT code's r²SCAN+rVV10. Only the shift depends on a structure that a learned potential relaxed."]}, "run_times": {"this_property": ["Our DFT code, r²SCAN single point (20 atoms, 24 k-points): 16 s on 4 vCPUs (AMD EPYC).", "Our DFT code, r²SCAN single point (20 atoms, 90 k-points): 12 s on 16 vCPUs (AMD EPYC).", "Our DFT code, r²SCAN single point with band energies (20 atoms, 24 k-points, bands at 42 k-points): 12 s on 16 vCPUs (AMD EPYC).", "Our DFT code, r²SCAN single point with band energies (20 atoms, 24 k-points, bands at 4 k-points): 18 s on 4 vCPUs (AMD EPYC).", "Our DFT code, r²SCAN+SOC single point with band energies (20 atoms, 24 k-points, with a search for the band edges over many further k-points): 31 s on 16 vCPUs (AMD EPYC).", "Together these used 17 vCPU-minutes."]}}